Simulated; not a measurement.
{"formula": "KAg3Cd(CN)6", "space_group": "P312", "property": "band gap", "method": {"name": "HSE06, without phonons or spin–orbit coupling, but for the values that name the coupling", "program": "dft", "known_error": "In our tests on 80 compounds of Cu or Ag, HSE06 missed the measured gap by 0.35 eV on average, and was usually too narrow."}, "values": {"band_gap_eV": 3.56, "gap_type": "direct", "valence_top_at": "Γ", "conduction_bottom_at": "Γ", "least_direct_gap_eV": 3.56, "band_gap_with_spin_orbit_eV": 3.52}, "structure": {"cell": {"a": 6.793, "c": 8.455}, "sites": [["K", "1a", 0, 0, 0], ["Ag", "3k", 0.8264, 0.1736, 0.5], ["Cd", "1c", "1/3", "2/3", 0], ["C", "6l", 0.3383, 0.0227, 0.2892], ["N", "6l", 0.0649, 0.3928, 0.1692]], "relaxed_in": "r²SCAN", "starting_structure": "a calculated one from the Materials Cloud three-dimensional crystals database, as copied in the data set Massive Atomic Diversity"}, "ground_state": {"method": "r²SCAN", "program": "dft", "energy_above_hull_meV_per_atom": 311, "band_gap_eV": 2.72, "magnetic_order": "none"}, "notes_on_the_results": {"notes": ["The gap with spin–orbit coupling is HSE06's, less the 0.04 eV that the coupling takes from the gap in r²SCAN on this structure."]}, "run_times": {"this_property": ["HSE06 single point with band energies (17 atoms, 48 k-points, bands at 2 k-points): 40 s on 16 vCPUs (AMD EPYC).", "r²SCAN+SOC single point with band energies (17 atoms, 48 k-points, with a search for the band edges over many further k-points): 29 s on 16 vCPUs (AMD EPYC).", "Together these used 18 vCPU-minutes.", "Of these, the runs added for a study of the band edges with spin–orbit coupling (methods run: r²SCAN+SOC) used 7.7 vCPU-minutes.", "A calculation may also rest on runs that weren't added for it."]}}